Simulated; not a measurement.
{"formula": "Y6Pt5Cu", "space_group": "Immm", "property": "electric field gradients and quadrupole couplings", "method": {"name": "r²SCAN", "program": "dft", "known_error": "In our tests on 74 crystals, 83 quadrupole couplings of various elements lay typically 10% from the measured ones, and within 25% four times in five, though small ones can be far off."}, "notes": ["Spin–orbit coupling is left out, which can move the gradients at and beside Pt. In our tests it moved some heavy elements' by next to nothing, and Bi's in Bi₂Se₃ by over half."], "caution": "Some of these results are doubtful; see the notes after them.", "structure": {"cell": {"a": 4.905, "b": 6.966, "c": 14.805}, "sites": [["Y", "4g", 0, 0.2469, 0], ["Y", "8l", 0, 0.2515, 0.3331], ["Pt", "2b", 0, 0.5, 0.5], ["Pt", "4i", 0, 0, 0.1717], ["Pt", "4j", 0.5, 0, 0.3403], ["Cu", "2c", 0.5, 0.5, 0]], "relaxed_in": "r²SCAN", "starting_structure": "a calculated one from the Alexandria database"}, "values": {"sites": null}, "ground_state": {"method": "r²SCAN", "program": "dft", "energy_above_hull_meV_per_atom": 70, "magnetic_order": "none"}, "notes_on_the_results": {"notes": ["The gradients are for atoms at rest. Vzz is the tensor's principal value of largest size, in 10²¹ V/m², and η its asymmetry. A site's number counts its element's sites in the structure's order. None is given as a value, since a gradient at Pt didn't settle.", "At Pt1, Vzz = −9.06 along b and η = 0.14. A coarser mesh of k-points changes it by 6%.", "The gradient at Pt2 didn't settle, since its Vzz of about −0.56 changes by 0.65 on a coarser mesh of k-points.", "At Pt3, Vzz = +3.90 along b and η = 0.04. A coarser mesh of k-points changes it by 15%.", "By Löwdin's projections, Pt1's d orbitals hold 9.05 electrons, and dxy + dx²−y² − (dxz + dyz)/2 − dz² is +0.03, with z along the axis of Vzz; Pt3's d orbitals hold 9.05 electrons, and dxy + dx²−y² − (dxz + dyz)/2 − dz² is −0.01, with z along the axis of Vzz. These counts move charge from anions to cations, so they compare only between sites with like neighbours, and to about 0.03 electron. A positive imbalance makes Vzz more positive, but uneven p orbitals, which aren't counted, often outweigh it.", "Vzz at other sites: Y1 +1.58 (with η = 0.99, so of unsure sign), Y2 +1.96, Cu +0.24 (with η = 0.98, so of unsure sign). Vzz at Cu is unsure, since it changes much with the k-points.", "At another element's site that isn't called unsure, a coarser mesh of k-points may change the gradient by up to a quarter, or by 0.04 × 10²¹ V/m² where it is small."]}, "run_times": {"this_property": ["r²SCAN single point with electric field gradients, 2 runs (12 atoms, 800 eV cutoff): 17 s (360 k-points) and 33 s (960 k-points) on 16 vCPUs (AMD EPYC).", "r²SCAN single point (12 atoms, 360 k-points): 14 s on 16 vCPUs (AMD EPYC).", "Together these used 17 vCPU-minutes."]}}